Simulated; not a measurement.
{"material": "amorphous Hf₅₂Al₃₅Ti₁₃ oxide", "nominal_atomic_percent": {"Al": 12.39, "Hf": 18.41, "O": 64.6, "Ti": 4.6}, "how_its_cells_were_made": "The learned potential PET-MAD-S 1.6 cooled 6 melts of about 98 atoms (starting temperature 3900 to 4400 K) at 86 to 96 K/ps, with its pressure corrected to DFT's, to 45% of their starting temperature, and then to 300 K in a few ps. VASP, in r²SCAN+rVV10 without spin, then relaxed each glass's atoms and volume at 0 K. Springs kept the hot anions from pairing. So fast a quench leaves more disorder than a real glass has, and the composition may really crystallise or unmix.", "cell": "Number 3 of 6. One cell's values scatter about the glass's.", "atoms_in_the_cell": {"Al": 12, "Hf": 18, "O": 64, "Ti": 5}, "structure": {"method": "A learned potential's quench, last relaxed in r²SCAN+rVV10 by our DFT code.", "cubic_cell_side_angstrom": 10.428, "positions_angstrom": {"Al": [[0.98, 1.28, 0.68], [5.89, 6.6, 8.5], [2.65, 0.73, 2.82], [0.19, 5.16, 2.92], [0.1, 9.07, 7.61], [2.29, 3.85, 1.97], [3.48, 5.01, 4.2], [1.31, 6.17, 10.37], [2.59, 3.8, 6.62], [4.55, 2.42, 8.65], [3.66, 4.94, 9.42], [6.23, 6.05, 3.56]], "Hf": [[10.36, 0.31, 5.22], [0.35, 8.33, 2.08], [8.77, 6.28, 8.67], [8.12, 1.74, 7.93], [5.06, 9.88, 8.25], [3.08, 7.89, 4.08], [9.55, 3.69, 0.17], [3.27, 0.55, 5.78], [6.53, 4.06, 0.57], [2.84, 9.3, 0.22], [1.42, 1.64, 8.19], [3.26, 7.31, 7.41], [0.61, 6.5, 5.66], [8.32, 9.35, 9.73], [6.13, 4.28, 6.33], [4.99, 7.24, 1.29], [8.9, 1.9, 2.76], [7.81, 9.24, 2.74]], "O": [[5.31, 0.05, 6.29], [9.7, 1.33, 1.12], [9.09, 8.71, 1.16], [6.11, 2.27, 5.13], [5.26, 7.98, 7.59], [3.41, 8.92, 5.7], [7.02, 0.0, 8.53], [1.36, 7.96, 0.24], [0.22, 3.73, 1.93], [9.71, 8.09, 8.86], [7.12, 10.15, 0.95], [7.29, 7.62, 9.29], [8.94, 7.61, 3.65], [8.08, 3.43, 1.83], [4.44, 6.42, 3.62], [6.09, 5.49, 1.85], [8.03, 2.66, 9.67], [2.54, 4.92, 0.56], [9.63, 8.99, 6.01], [3.95, 0.04, 1.81], [9.84, 5.07, 4.48], [6.13, 4.36, 4.16], [1.24, 7.73, 7.09], [9.95, 2.27, 4.47], [0.65, 2.6, 9.83], [4.95, 8.9, 0.1], [7.22, 0.8, 3.31], [4.55, 5.52, 7.63], [0.26, 6.34, 1.64], [2.95, 3.41, 8.33], [1.8, 0.1, 4.29], [3.9, 3.83, 2.87], [8.15, 3.61, 6.37], [3.24, 7.99, 2.0], [1.44, 10.1, 1.72], [4.93, 1.01, 9.77], [8.03, 5.14, 10.26], [2.48, 6.23, 8.93], [3.2, 8.96, 8.65], [3.99, 4.02, 5.58], [3.96, 1.35, 4.01], [2.02, 2.2, 6.15], [7.07, 5.49, 7.78], [9.24, 6.53, 6.62], [10.39, 5.31, 9.53], [7.16, 9.13, 4.77], [2.78, 6.37, 5.47], [6.86, 6.43, 5.19], [6.38, 7.81, 2.6], [8.3, 0.81, 6.03], [9.62, 10.2, 3.41], [5.71, 2.29, 1.72], [1.88, 4.95, 3.42], [1.18, 10.39, 6.94], [4.86, 3.65, 9.9], [3.62, 1.05, 7.76], [1.89, 0.47, 9.81], [6.02, 2.68, 7.66], [2.12, 2.09, 1.82], [5.01, 6.17, 10.01], [10.09, 2.36, 7.28], [1.02, 4.65, 6.46], [9.56, 0.15, 8.6], [1.11, 7.69, 3.96]], "Ti": [[8.21, 7.67, 5.29], [5.26, 2.75, 3.52], [5.48, 0.57, 0.98], [6.74, 0.53, 5.22], [9.84, 3.6, 5.81]]}}, "density": {"method": "The volume that VASP's r²SCAN+rVV10 gave after the learned potential's quench.", "known_error": "It was 4% from the measured density (root mean square) in 45 oxide glasses and dense films.", "g_per_cm3": 7.03}, "thermal_conductivity": {"method": "Calculated by the harmonic theory of Allen and Feldman, in r²SCAN+rVV10 without spin, by our plane-wave PAW DFT code. That relaxed the cell's atoms again at its volume, to 0.003 eV/Å, and found its force constants by perturbation theory, at 500 eV and Γ. They were interpolated to 4×4×4 wavevectors, with the long-ranged forces of the Born charges. A mode's diffusivity sums its couplings to the others by the heat flux, and we gave that sum's delta function a Gaussian's standard deviation of 1.3 meV, which is four spacings of the lower half of the modes. The modes have Bose–Einstein statistics, and the structure is frozen at every temperature. Anharmonicity, the long free paths of sound waves, any electrons' heat and a film's interfaces are left out.", "known_error": "It usually reads low, and it failed its check on films. For about 55 bulk oxide glasses at room temperature, it gave a median 0.8 of the measured value, and 0.65 to 1.1 for eight in ten. About a quarter of those were measured as diffusivities, which we multiplied by our own heat capacities. For 19 oxide and nitride films the median was 0.8 too, but that range was 0.5 to 1.6, and it predicted the changes between one laboratory's films no better than assuming none. In–Zn and In–Ga–Zn oxides read 0.45 to 0.75, and no oxide of Hf or Zr could be checked. Other temperatures are nearly unchecked, and the cold values can be much lower still, as Si₃N₄'s was at 100 K.", "at_300_k_w_per_m_k": 0.958, "along_x_y_and_z_at_300_k_w_per_m_k": [0.917, 1.02, 0.933], "by_temperature_w_per_m_k": {"100 K": 0.399, "150 K": 0.593, "200 K": 0.75, "250 K": 0.869, "300 K": 0.958, "400 K": 1.07, "500 K": 1.14, "600 K": 1.18}}, "dielectric_response": {"method": "Perturbation theory in r²SCAN+rVV10 by our DFT code, on a shifted 2×2×2 mesh, with the ions' part from the harmonic modes at Γ. One soft mode can dominate that part in a cell.", "known_error": "These weren't themselves checked against measurements. In 356 oxide cells both constants were a median 2% above those of a method in VASP, whose static constant erred by about 25% against measured oxides. That one was 1.6 to 1.8 times too high for five of nine films with much La or Zr, and only 0.4 to 0.6 of the four highest measured constants, those of Nb₂O₅, SrTa₂O₆, LaLuO₃ and a bismuth borate.", "electronic_dielectric_constant": 4.12, "static_dielectric_constant": 21.3, "mean_born_charges_e": {"Al": 3.08, "Hf": 4.91, "O": -2.32, "Ti": 4.65}}, "run_times": ["r²SCAN+rVV10 relaxation, perturbation theory with a field and Allen–Feldman sums in our DFT code (99 atoms): 593 s on 16 vCPUs (AMD EPYC)."]}